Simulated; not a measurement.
{"material": "GaN with Zn on 4.17% of the cation sites and Ge on 4.17% of the cation sites, stress-free", "series": ["GaN with 2 Zn on cation sites and 2 X on cation sites, in a cell of 48 formula units, stress-free: the element X changes", "GaN with 2 X on cation sites and 2 Ge on cation sites, in a cell of 48 formula units, stress-free: the element X changes", "GaN with n Zn on cation sites and n Ge on cation sites, in a cell of 48 formula units, stress-free: the number n changes"], "method": "Plane-wave PAW DFT in our DFT code, with static nuclei, in a neutral periodic cell of 48 formula units, Ga44Zn2Ge2N48. Structures were searched with the learned potential PET-MAD, which also proposed the steps, and relaxed on r²SCAN+rVV10's forces at the k-point (¼, ¼, ¼). Values in r²SCAN, PBEsol and LDA are each relaxed again in that functional, on its own lattice, and HSE06's are single points on the r²SCAN+rVV10 structures. Energies, gaps and charges are taken on four k-points that include Γ, after a search for lower electronic states, which also tries spin in the main method, and in the others if the gap is narrow. A gap is between the last filled and the first empty level there, a defect's included. The smooth cutoff is centred at 570 eV, or 510 eV in HSE06. The cell's size and c/a are free, and it keeps its hexagonal shape. The cations are in one fixed quasi-random arrangement. Coordinations are Hoppe's effective ones, with their weighted bond lengths. The dopants' and vacancies' sites aren't searched again in the reversed state, so it can differ in energy. Uniform reversal is a climbing elastic band on which the columns of atoms along c are held in step. The atoms are otherwise free. A barrier is its top over the starting state. That top wasn't tested for a second unstable direction, so a lower way may lie beside it. The polarisation is half the charge that a reversal moves along c, by Berry phases. Those phases, and the images' and the reversed state's energies, are at (¼, ¼, ¼). The steepest slope is the field along c at which the band's own path would run downhill throughout. Nothing is relaxed in a field, so it only estimates the intrinsic coercive field. Real films switch by nuclei and moving walls, at lower fields. The free path holds no atoms, and its barrier depends on the cell's size. It was searched with PET-MAD, on which its way between the saddles rests. The other methods have only the saddle that is highest in the main one.", "known_errors": ["The checks against measurements give mean differences, for r²SCAN+rVV10 unless another method is named. Our marks were set beforehand. A value's is in brackets, and changes between compositions or stresses have to be within 50% of their size, with 80% going the right way.", "The polarisation, against the remanent one of AlScN, AlBN, AlYN, AlGdN, GaScN and ZnMgO films: 7% off on 15 values (mark 10%); the changes are 37% off; 6 of 6 go the right way. This met our marks.", "The steepest slope of a uniform reversal's energy against its polarisation, in stress-free cells, against alloy films' coercive fields: 4.0 times as large on 9 values (mark 50%). This missed our marks. In clamped AlScN it's 6 times. Films switch by nuclei and moving walls.", "That slope's relative changes, against those of coercive fields: the changes are 39% off; 12 of 14 go the right way. This met our marks.", "Barriers have no measured values. Other dopants weren't checked, nor the effects of vacancies.", "VASP's r²SCAN+rVV10 differs by 1% on 6 barriers (of 228 meV per formula unit on average).", "In undoped crystals, on 24 barriers (of 409 meV per formula unit on average), the differences from the RPA are 3% for r²SCAN+rVV10, 4% for r²SCAN, 8% for PBEsol, 4% for LDA and 2% for HSE06.", "The free path is searched twice, the second time harder, and the lower sound one is kept. ", "Our DFT code warns that the Berry phases' mesh is coarse, but 2×2×4 k-points changed 7 polarisations by 0.2% at most.", "Another quasi-random arrangement of the dopants changed 12 uniform barriers by 4% on average, and 19 meV per formula unit at most."], "starting_state": {"r²SCAN+rVV10": {"a_A": 3.177, "c_A": 5.177, "c_over_a": 1.629, "mean_u": 0.3766, "least_and_most_buckling_of_a_column_A": [0.59, 0.68], "volume_per_cation_site_A3": 22.63, "by_element": {"Ga": {"coordination": 4.0, "bond_A": 1.943, "bader_charge_e": 1.67}, "Zn": {"coordination": 4.0, "bond_A": 2.016, "bader_charge_e": 1.12}, "Ge": {"coordination": 4.0, "bond_A": 1.878, "bader_charge_e": 2.07}, "N": {"coordination": 4.0, "bond_A": 1.942, "bader_charge_e": -1.66}}}, "gap_eV": {"r²SCAN+rVV10": 2.11, "HSE06": 3.03}}, "uniform_reversal": {"by the layered hexagonal structure": {"motion": "Each buckled layer flattens, and buckles the other way.", "barrier_meV_per_formula_unit": {"r²SCAN+rVV10": 480.5, "r²SCAN": 486.0, "PBEsol": 457.1, "LDA": 475.3, "HSE06": 481.0}, "polarisation_uC_per_cm2": {"r²SCAN+rVV10": 134.3, "r²SCAN": 133.6, "PBEsol": 133.9, "LDA": 136.7}, "steepest_slope_as_a_field_there_and_back_MV_per_cm": {"r²SCAN+rVV10": [40.5, 40.8], "r²SCAN": [38.8, 39.2], "PBEsol": [38.7, 38.8], "LDA": [40.5, 40.8]}, "reversed_state's_energy_meV_per_formula_unit": {"r²SCAN+rVV10": 0.5, "r²SCAN": 0.5, "PBEsol": 0.5, "LDA": 0.5}, "r²SCAN+rVV10": {"anions'_mean_travel_against_the_cations_A": 1.277, "effective_charge_of_an_anion_over_that_travel_e": -2.97, "images": {"charge_switched_uC_per_cm2": [0.0, 6.6, 17.7, 35.5, 61.3, 94.9, 134.2, 173.8, 208.3, 234.5, 251.6, 262.1, 268.5], "energy_meV_per_formula_unit": [0.0, 24.4, 87.9, 182.1, 306.5, 428.2, 481.2, 427.5, 302.2, 175.6, 85.0, 24.2, 0.5], "largest_force_left_eV_per_A": 0.08}}, "top": {"r²SCAN+rVV10": {"a_A": 3.301, "c_A": 4.709, "c_over_a": 1.427, "mean_u": 0.5, "least_and_most_buckling_of_a_column_A": [0.0, 0.0], "volume_per_cation_site_A3": 22.21, "by_element": {"Ga": {"coordination": 3.5, "bond_A": 1.934, "bader_charge_e": 1.71}, "Zn": {"coordination": 3.3, "bond_A": 1.98, "bader_charge_e": 1.14}, "Ge": {"coordination": 4.0, "bond_A": 1.908, "bader_charge_e": 2.12}, "N": {"coordination": 3.5, "bond_A": 1.934, "bader_charge_e": -1.7}}}, "gap_eV": {"r²SCAN+rVV10": 1.79, "HSE06": 2.63}}}}, "lowest_free_path_found": {"search": "PET-MAD relaxed 10 paths, towards 1 reversed state. The one that was kept, by its r²SCAN+rVV10 top, began as the route by the layered hexagonal structure, taken by single columns. It has 20 high summits in PET-MAD, of which r²SCAN+rVV10 refined 1.", "barrier_meV_per_formula_unit": {"r²SCAN+rVV10": 121.3, "r²SCAN": 115.2, "PBEsol": 113.1, "LDA": 120.8, "HSE06": 111.9}, "r²SCAN+rVV10": {"barrier_eV_per_cell": 5.82, "barrier_over_the_lowest_uniform_one": 0.25, "columns_at_the_top": {"under a fifth of the way": 16, "on their way": 1, "over four fifths of the way": 7}}, "top": {"r²SCAN+rVV10": {"a_A": 3.192, "c_A": 5.256, "c_over_a": 1.647, "mean_u": 0.4549, "least_and_most_buckling_of_a_column_A": [-0.7, 0.7], "volume_per_cation_site_A3": 23.18, "by_element": {"Ga": {"coordination": 3.9, "bond_A": 1.94, "bader_charge_e": 1.67}, "Zn": {"coordination": 3.8, "bond_A": 2.01, "bader_charge_e": 1.11}, "Ge": {"coordination": 3.7, "bond_A": 1.879, "bader_charge_e": 2.06}, "N": {"coordination": 3.9, "bond_A": 1.939, "bader_charge_e": -1.67}}}, "gap_eV": {"r²SCAN+rVV10": 2.02, "HSE06": 2.92}}}, "changes": {"from": "GaN, stress-free", "the barrier to uniform reversal by the layered hexagonal structure, in meV per formula unit": {"r²SCAN+rVV10": -9.7, "r²SCAN": -9.4, "PBEsol": -11.0, "LDA": -11.7, "HSE06": -8.7, "methods_agree_on_the_sign": "yes"}, "the barrier on the lowest free path found, in meV per formula unit": {"r²SCAN+rVV10": -4.9, "r²SCAN": -4.8, "PBEsol": -5.4, "LDA": -5.8, "HSE06": -4.5, "methods_agree_on_the_sign": "yes"}, "the polarisation that reverses by the layered hexagonal structure, in μC/cm²": {"r²SCAN+rVV10": 0.1, "r²SCAN": 0.1, "PBEsol": 0.2, "LDA": 0.1, "methods_agree_on_the_sign": "too close to tell"}}, "r²SCAN+rVV10_structure_at_the_top_by_the_layered_hexagonal_structure": {"cell_A": [[9.902, 0.0, 0.0], [0.0, 11.434, 0.0], [0.0, 0.0, 9.418]], "fractional_positions": {"Ga": "0.0017 0.9995 0.9708; 0.1689 0.2484 0.9701; 0.9996 0.1672 0.2185; 0.1670 0.4161 0.2160; 0.0000 0.0003 0.4675; 0.1673 0.2507 0.4680; 0.0002 0.1670 0.7198; 0.1658 0.4157 0.7214; 0.9996 0.4999 0.9693; 0.1658 0.7519 0.9697; 0.0000 0.6656 0.2182; 0.1683 0.9177 0.2263; 0.9989 0.4999 0.4687; 0.1651 0.7490 0.4681; 0.0009 0.6661 0.7198; 0.1673 0.9178 0.7119; 0.3334 0.9999 0.9699; 0.4984 0.2497 0.9618; 0.3356 0.1659 0.2263; 0.4998 0.4167 0.2175; 0.4996 0.2521 0.4774; 0.3329 0.1640 0.7124; 0.3350 0.4991 0.9629; 0.5005 0.7516 0.9656; 0.3331 0.6653 0.2159; 0.4995 0.9172 0.2264; 0.5013 0.7487 0.4724; 0.3315 0.6675 0.7214; 0.4987 0.9182 0.7119; 0.6651 0.9995 0.9697; 0.8328 0.2489 0.9699; 0.6646 0.1675 0.2191; 0.8322 0.4173 0.2179; 0.6668 0.0002 0.4687; 0.8329 0.2493 0.4686; 0.6667 0.1655 0.7195; 0.8350 0.4158 0.7206; 0.6659 0.4994 0.9584; 0.8340 0.7514 0.9666; 0.8322 0.9177 0.2192; 0.6662 0.4997 0.4807; 0.8340 0.7512 0.4717; 0.6681 0.6683 0.7198; 0.8341 0.9187 0.7191", "Zn": "0.3333 0.0003 0.4687; 0.4995 0.4158 0.7229", "Ge": "0.3335 0.5001 0.4738; 0.6670 0.6652 0.2186", "N": "0.9995 0.9998 0.2200; 0.1669 0.2502 0.2194; 0.0002 0.1677 0.4676; 0.1687 0.4196 0.4686; 0.0001 0.0008 0.7183; 0.1663 0.2501 0.7187; 0.0004 0.1669 0.9707; 0.1688 0.4178 0.9685; 0.9999 0.4992 0.2179; 0.1671 0.7493 0.2194; 0.9984 0.6656 0.4676; 0.1626 0.9135 0.4678; 0.0004 0.4999 0.7201; 0.1659 0.7505 0.7184; 0.9995 0.6667 0.9704; 0.1653 0.9157 0.9704; 0.3342 0.9993 0.2052; 0.5007 0.2506 0.2211; 0.3333 0.1714 0.4692; 0.4974 0.4208 0.4569; 0.3328 0.9984 0.7335; 0.5001 0.2460 0.7182; 0.3336 0.1678 0.9697; 0.4991 0.4180 0.9831; 0.3315 0.5005 0.2376; 0.5037 0.7466 0.2196; 0.3337 0.6639 0.4685; 0.5039 0.9128 0.4683; 0.3288 0.5023 0.6992; 0.5013 0.7487 0.7184; 0.3336 0.6650 0.9684; 0.5014 0.9150 0.9701; 0.6664 0.0005 0.2201; 0.8322 0.2509 0.2183; 0.6663 0.1673 0.4700; 0.8325 0.4163 0.4693; 0.6672 0.9988 0.7183; 0.8334 0.2499 0.7202; 0.6660 0.1664 0.9686; 0.8327 0.4164 0.9692; 0.6677 0.5043 0.2194; 0.8294 0.7480 0.2185; 0.6682 0.6658 0.4537; 0.8335 0.9166 0.4675; 0.6714 0.5043 0.7200; 0.8334 0.7507 0.7198; 0.6670 0.6666 0.9846; 0.8334 0.9171 0.9708"}}, "run_times": ["one route's r²SCAN+rVV10 relaxations and elastic bands in our DFT code, with starts and steps from PET-MAD (96 atoms): 920 s on 8 vCPUs (AMD EPYC 9755).", "a search for paths with PET-MAD, and its r²SCAN+rVV10 saddles in our DFT code, 2 runs (96 atoms): 1,913 to 6,379 s each on 16 vCPUs (AMD EPYC 9755, Intel Xeon 6975P-C).", "r²SCAN+rVV10 single points in our DFT code, with a search for lower electronic states and Bader charges (96 atoms): 793 s on 8 vCPUs (AMD EPYC 9755).", "the phases, bands and saddle relaxed again in r²SCAN, in our DFT code, with steps from PET-MAD (96 atoms): 1,032 s on 8 vCPUs (AMD EPYC 9755).", "r²SCAN single points in our DFT code, with a search for lower electronic states (96 atoms): 197 s on 8 vCPUs (AMD EPYC 9755).", "the phases, bands and saddle relaxed again in PBEsol, in our DFT code, with steps from PET-MAD (96 atoms): 408 s on 8 vCPUs (AMD EPYC 9755).", "PBEsol single points in our DFT code, with a search for lower electronic states (96 atoms): 172 s on 8 vCPUs (AMD EPYC 9755).", "the phases, bands and saddle relaxed again in LDA, in our DFT code, with steps from PET-MAD (96 atoms): 380 s on 8 vCPUs (AMD EPYC 9755).", "LDA single points in our DFT code, with a search for lower electronic states (96 atoms): 159 s on 8 vCPUs (AMD EPYC 9755).", "HSE06 single points in our DFT code, with a search for lower electronic states (96 atoms): 58 s on one H100.", "r²SCAN+rVV10 single points in our DFT code, with a search for lower electronic states and Berry phases (96 atoms): 208 s on 8 vCPUs (AMD EPYC 9755).", "r²SCAN single points in our DFT code, with a search for lower electronic states and Berry phases (96 atoms): 225 s on 8 vCPUs (AMD EPYC 9755).", "PBEsol single points in our DFT code, with a search for lower electronic states and Berry phases (96 atoms): 195 s on 8 vCPUs (AMD EPYC 9755).", "LDA single points in our DFT code, with a search for lower electronic states and Berry phases (96 atoms): 140 s on 8 vCPUs (AMD EPYC 9755)."]}